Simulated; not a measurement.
{"formula": "K2MgB4N4H20", "space_group": "I4_1/a", "property": "Seebeck coefficient against doping and temperature", "of": {"carriers": "electrons"}, "method": {"name": "Boltzmann equation at a constant relaxation time, on HSE06's bands with spin–orbit coupling, as our own script fitted them to its levels and r²SCAN's", "program": "The DFT code and BoltzTraP2 26.3.1", "known_error": "In our only tests with gaps over 1 eV in r²SCAN, on three oxides and TiCoSb, whose gaps reach 2.2 eV, it fell short of all 14 measured coefficients, typically by a third."}, "notes": ["BoltzTraP2 interpolated the bands from 56 k-points that symmetry leaves distinct, and misses further points near the edges by about 2 meV.", "Each mass is that of one parabolic band with as many electrons and the same conductivity or Seebeck coefficient.", "The values without an axis are for grains of all orientations side by side.", "While one sign of carrier conducts, the coefficient depends on how the relaxation time changes with energy, and not on its length. The second set of values has scattering in proportion to the density of states, which in doped crystals missed measurements by more, nearly always falling short, and sometimes had the wrong sign.", "The highest power factor is sought among the dopings of 10¹⁷ to 10²¹ per cm³ that give the coefficient the carriers' own sign, and leave the Fermi level within 0.5 eV of the gap.", "Doping only moves the Fermi level in the static crystal's bands, which is crude at 10²¹ per cm³. Phonon drag and polarons are left out, and whether the crystal can be so doped or so heated isn't calculated.", "The remaining notes are on the crystal's structure and ground state.", "The gap in r²SCAN is typically 20 to 30% too narrow, by our tests."], "values": {"net_doping_per_cm3": [1e+18, 1e+19, 1e+20, 1e+21], "seebeck_coefficient_microvolt_per_K": {"300 K": [-500, -304, -128, -27], "600 K": [-590, -393, -203, -44], "900 K": [-637, -439, -244, -64]}, "seebeck_coefficient_with_scattering_by_density_of_states_microvolt_per_K": {"300 K": [-446, -252, -87, 2], "600 K": [-534, -337, -151, -5], "900 K": [-583, -386, -192, -25]}, "seebeck_coefficient_by_axis_microvolt_per_K": {"a": {"300 K": [-498, -302, -127, -29], "600 K": [-589, -391, -202, -48], "900 K": [-638, -440, -245, -71]}, "c": {"300 K": [-501, -305, -130, -25], "600 K": [-592, -394, -204, -40], "900 K": [-636, -438, -243, -56]}}, "conductivity_over_relaxation_time_1e18_per_ohm_m_s": {"300 K": [0.026, 0.26, 2.5, 19], "600 K": [0.024, 0.24, 2.3, 16], "900 K": [0.021, 0.21, 2.0, 14]}, "conductivity_over_relaxation_time_by_axis_1e18_per_ohm_m_s": {"a": {"300 K": [0.022, 0.22, 2.1, 15], "600 K": [0.02, 0.2, 1.9, 13], "900 K": [0.017, 0.17, 1.7, 12]}, "c": {"300 K": [0.035, 0.35, 3.4, 26], "600 K": [0.033, 0.33, 3.2, 22], "900 K": [0.029, 0.29, 2.8, 19]}}, "fermi_level_above_the_conduction_band_bottom_eV": {"300 K": [-0.08, -0.02, 0.06, 0.29], "600 K": [-0.23, -0.11, 0.03, 0.27], "900 K": [-0.4, -0.22, -0.02, 0.25]}, "conductivity_mass_in_electron_masses": {"300 K": [1.1, 1.1, 1.1, 1.5], "600 K": [1.2, 1.2, 1.2, 1.7], "900 K": [1.3, 1.3, 1.4, 2.0]}, "seebeck_mass_in_electron_masses": {"300 K": [1.0, 1.1, 1.1, 0.9], "600 K": [1.1, 1.1, 1.1, 0.75], "900 K": [1.0, 1.0, 1.0, 0.73]}, "highest_power_factor_over_relaxation_time_1e10_W_per_m_K2_s": {"300 K": 4.2, "600 K": 10, "900 K": 14}, "doping_at_that_power_factor_per_cm3": {"300 K": 9e+19, "600 K": 2e+20, "900 K": 2e+20}, "seebeck_coefficient_at_that_power_factor_microvolt_per_K": {"300 K": -138, "600 K": -152, "900 K": -173}, "gap_of_these_bands_eV": 6.33}, "structure": {"origin_choice": 2, "cell": {"a": 9.523, "c": 13.433}, "sites": [["K", "8c", 0, 0, 0], ["Mg", "4b", 0, 0.25, 0.625], ["B", "16f", 0.0217, -0.0092, 0.7545], ["N", "16f", 0.1114, 0.1211, 0.7217], ["H", "16f", -0.0072, 0.0906, 0.316], ["H", "16f", 0.076, 0.4257, 0.1765], ["H", "16f", 0.0717, 0.3872, 0.4669], ["H", "16f", 0.095, 0.4704, 0.7822], ["H", "16f", 0.1596, 0.4557, 0.5564]], "relaxed_in": "r²SCAN", "starting_structure": "a measured one from the Crystallography Open Database"}, "ground_state": {"method": "r²SCAN", "program": "dft", "energy_above_hull_meV_per_atom": 34, "magnetic_order": "none"}, "notes_on_the_results": {"notes": ["The bands are r²SCAN's, corrected by a fit to HSE06's own levels at 34 k-points. Near the edges the fit misses a point that is left out of it by about 1 meV, on average.", "The bands have a gap of 6.33 eV, against a gap of 5.38 eV in r²SCAN with spin–orbit coupling.", "Within 0.3 eV of their bottom, the conduction bands have minima at Γ (one valley)."]}, "run_times": {"this_property": ["r²SCAN+SOC single point with band energies, 3 runs (62 atoms, 16 k-points): from 18 s (bands at 4 k-points) to 1.8 min (bands at 78 k-points) on 16 vCPUs (Intel Xeon), summing to 2.6 min.", "Gaussian-process model of a hybrid's correction to the bands, 3 runs: 1 s each on 4 vCPUs (AMD EPYC), summing to 3 s.", "HSE06+SOC single point with band energies, 3 runs (62 atoms, 2×2×2 k-mesh, light settings): from 1.8 min to 3.2 min (both of those: bands at 9 k-points) on 32 vCPUs (Intel Xeon), summing to 8.1 min.", "BoltzTraP2, band interpolation and Boltzmann transport (62 atoms, 20 bands, 56 irreducible k-points): 4 s on 4 vCPUs (AMD EPYC).", "BoltzTraP2, band interpolation and search for valleys (62 atoms, 20 bands, 56 irreducible k-points): 2 s on 4 vCPUs (AMD EPYC).", "Together these used 5.0 vCPU-hours."]}}